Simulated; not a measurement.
{"formula": "Nb6VAu", "space_group": "Cmmm", "property": "Mössbauer parameters", "of": {"nucleus": "197Au"}, "method": {"name": "r²SCAN", "program": "dft", "known_error": "Those of linear gold(I) were 11 to 38% too small, and those of square-planar gold(III) up to 1.9 mm/s off, most of all where the measured one is near zero. These runs use the DFT code's usual PAW data, as the ground state did."}, "notes": ["The hyperfine field rests on the calculated magnetic order, leaves out its orbital and dipolar parts, which can be as large, and isn't given as a value. It has hardly been tested at this nucleus, and may be several times off.", "Spin–orbit coupling is left out, which can move the gradients at and beside Au. In our tests it moved some heavy elements' by next to nothing, and Bi's in Bi₂Se₃ by over half.", "The gradients are those of the magnetic state, whose order, uneven filling of the orbitals or slight distortion can give a site a gradient or an asymmetry that the structure's symmetry forbids.", "The line was fitted to shifts from −1.47 to +2.45 mm/s, so one outside that range may be further off.", "The remaining notes are on the crystal's structure and ground state.", "r²SCAN can give a metal moments that are too large, or that the real one lacks, and can choose the wrong order."], "caution": "The crystal's structure or ground state is in some doubt; see the notes after the results.", "values": {"sites": {"Au": {"isomer_shift_mm_per_s": null, "quadrupole_splitting_mm_per_s": -0.89, "Vzz_1e21_V_per_m2": -8.39, "asymmetry": 0.11, "Vzz_axis": "along b", "contact_hyperfine_field_T": null}}}, "structure": {"cell": {"a": 6.623, "b": 9.312, "c": 4.484}, "sites": [["Nb", "4e", 0.25, 0.25, 0], ["Nb", "4h", 0.2285, 0, 0.5], ["Nb", "4j", 0, 0.2531, 0.5], ["V", "2a", 0, 0, 0], ["Au", "2b", 0.5, 0, 0]], "relaxed_in": "r²SCAN", "starting_structure": "a calculated one from the Alexandria database"}, "ground_state": {"method": "r²SCAN", "program": "dft", "energy_above_hull_meV_per_atom": 63, "magnetic_order": "ferromagnetic", "kind_of_order_is_decided_in_this_method": false}, "notes_on_the_results": {"notes": ["The parameters are for atoms at rest. Velocities are for the γ ray of 77.3 keV. The splitting has the sign of eQVzz, for the ground level's tabulated quadrupole moment Q of +547 mb (Stone, IAEA, INDC(NDS)-0833, 2021).", "At Au the isomer shift comes out as +4.78 mm/s.", "At Au the calculation gives a contact hyperfine field of +1.6 T, counted as positive along the crystal's net spin moment.", "By Löwdin's projections in the DFT code, Au's d orbitals hold 9.42 electrons, and dxy + dx²−y² − (dxz + dyz)/2 − dz² is +0.01, with z along the axis of Vzz. These counts move charge from anions to cations, so they compare only between sites with like neighbours, and to about 0.03 electron. A positive imbalance makes Vzz more positive, but uneven p orbitals, which aren't counted, often outweigh it.", "The isomer shift is against a source in Pt, from the density at the nucleus by a straight line that is fitted to the measured shifts of 12 sites. It misses those by nearly a fifth of their range, so the shift isn't given as a value.", "The remaining notes are on the crystal's structure and ground state.", "The magnetic order is undecided, since the lowest states are too close to rank with confidence."]}, "run_times": {"this_property": ["r²SCAN single point with electric field gradients (8 atoms, 2,808 k-points, spin-polarised): 2.6 min on 16 vCPUs (Intel Xeon).", "r²SCAN single point with electric field gradients on a coarser k-mesh as a check (8 atoms, 1,400 k-points, spin-polarised): 43 s on 16 vCPUs (Intel Xeon).", "r²SCAN single point (8 atoms, 720 k-points, spin-polarised): 25 s on 16 vCPUs (AMD EPYC).", "Together these used 60 vCPU-minutes."]}}